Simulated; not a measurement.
{"formula": "Cs2NiO2", "space_group": "I4/mmm", "property": "infrared spectrum", "method": {"name": "r²SCAN+U+rVV10 (U = 2.4 eV on Ni), from the harmonic vibrations at Γ and the Born charges, with those charges from Berry phases, and with the electronic permittivity in HSE06", "program": "dft", "known_error": "In our tests of r²SCAN on 200 measured infrared and Raman lines of 41 crystals, half of the frequencies were within 1.6% and nine in ten within 7%, soft ones worst, but no intensity was compared with a measurement; none of those tests was on a magnet."}, "notes": ["In our tests HSE06's electronic permittivity was 5% below the measured one in MnO, and 7 to 25% below PBEsol+U's in four oxides.", "By symmetry, the optical modes are 2A1g + 2Eg, seen in Raman spectra alone; and 2A2u + 2Eu, seen in infrared spectra alone.", "Only a few kinds of bond are examined in naming a mode's motion, so it may also stretch others.", "The magnetic order has less symmetry than the atoms, and the modes are averaged over its domains, so any splitting that it causes is left out.", "The lines are at their harmonic, transverse frequencies. Stability away from Γ wasn't calculated. Intensities are areas, averaged over directions and for a mole of the formula as it's written. A relative one has the largest as 100, and is null where symmetry forbids the line. Brackets give the direction of the field that is absorbed. Only the main shares of the kinetic energy are given.", "The remaining notes are on the crystal's structure and ground state.", "In our tests on oxides, the gap in r²SCAN with a U missed measured ones by 0.5 eV on average, and was about as often too wide as too narrow.", "r²SCAN+U+rVV10 can choose the wrong magnetic order, or give one to a crystal that really has none."], "structure": {"cell": {"a": 4.336, "c": 13.553}, "sites": [["Cs", "4e", 0, 0, 0.3477], ["Ni", "2a", 0, 0, 0], ["O", "4e", 0, 0, 0.1248]], "relaxed_in": "r²SCAN+U+rVV10 (U = 2.4 eV on Ni)", "starting_structure": "a calculated one from the Materials Project"}, "values": {"infrared_active_lines": 4, "strongest_line_cm-1": 837, "its_intensity_km_per_mol": 792, "total_intensity_km_per_mol": 1305, "highest_polar_longitudinal_frequency_cm-1": 891, "lines": [{"frequency_cm-1": 47, "symmetry": "Eg", "relative_intensity": null, "raman_active": true, "kinetic_energy": "Cs 87%"}, {"frequency_cm-1": 79, "symmetry": "A1g", "relative_intensity": null, "raman_active": true, "kinetic_energy": "Cs 100%"}, {"frequency_cm-1": 104, "symmetry": "Eu (⊥ c)", "relative_intensity": 24, "raman_active": false, "kinetic_energy": "Ni 54%, Cs 25%, O 20%", "motion": "shifts NiO₂ groups"}, {"frequency_cm-1": 106, "symmetry": "A2u (∥ c)", "relative_intensity": 13, "raman_active": false, "kinetic_energy": "Ni 48%, O 26%, Cs 25%", "motion": "shifts NiO₂ groups"}, {"frequency_cm-1": 125, "symmetry": "Eg", "relative_intensity": null, "raman_active": true, "kinetic_energy": "O 87%", "motion": "turns NiO₂ groups"}, {"frequency_cm-1": 219, "symmetry": "Eu (⊥ c)", "relative_intensity": 28, "raman_active": false, "kinetic_energy": "O 71%, Ni 29%", "motion": "bends NiO₂ groups"}, {"frequency_cm-1": 729, "symmetry": "A1g", "relative_intensity": null, "raman_active": true, "kinetic_energy": "O 100%", "motion": "stretches Ni–O symmetrically"}, {"frequency_cm-1": 837, "symmetry": "A2u (∥ c)", "relative_intensity": 100, "raman_active": false, "kinetic_energy": "O 65%, Ni 35%", "motion": "stretches Ni–O antisymmetrically"}]}, "ground_state": {"method": "r²SCAN+U+rVV10", "program": "dft", "energy_above_hull_meV_per_atom": 0, "magnetic_order": "antiferromagnetic"}, "notes_on_the_results": {"notes": ["The Born charges, as means over directions and each element's atoms, are 1.36 for Cs, 0.57 for Ni and −1.64 for O. A line's dipole needn't follow from the mean Born charges, since their principal values run from −0.36 to 2.42 for Ni and from −2.51 to −1.20 for O."]}, "run_times": {"this_property": ["r²SCAN+U+rVV10 finite-difference Γ-point phonons with their ground state (10 atoms, 60 k-points, spin-polarised): 1.8 min on 16 vCPUs (AMD EPYC).", "r²SCAN+U+rVV10 single point with Berry-phase polarisation, 11 runs (10 atoms, 196 k-points, spin-polarised): 12 to 42 s each on 16 vCPUs (AMD EPYC), summing to 5.5 min.", "HSE06 single point (10 atoms, 24 k-points, spin-polarised): 14 s on 16 vCPUs (AMD EPYC).", "HSE06 DFPT permittivity and Born charges with their ground state (10 atoms, 24 k-points, further k-points of its own for the field's response, spin-polarised): 3.1 min on 32 vCPUs (Intel Xeon).", "Together these used 3.7 vCPU-hours."]}}